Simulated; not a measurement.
{"formula": "InSnSe2", "space_group": "I4mm", "property": "optical response and colour of a metal", "method": {"name": "r²SCAN+rVV10", "program": "dft", "known_error": "In our tests on 21 metals, its reflectance near 633 nm missed the measured one by 4 percentage points in the median, but by 19 to 28 in copper, TiN and AuAl₂, and in an earlier test by 38 in VN."}, "notes": ["The spectrum is that of independent particles, without local fields or spin–orbit coupling. The free electrons' damping isn't calculated, but taken as 0.1 eV. The transitions between bands are smeared by 0.1 eV, and their lifetimes, which would smooth peaks and dips, are left out.", "A reflectance is a flat surface's at normal incidence, and the colour is that of its mirror reflection in daylight. They and ε are means over polarisations. The film is free-standing and has that mean ε, and the sunlight is AM1.5G. The sphere is far smaller than the wavelength, and a value for a range is a mean over photon energy. The dip is the lowest clear local minimum from 390 to 750 nm, and its place is only rough.", "The lowest plasmon is taken as the first energy at which ε₁ rises through zero with an ε₂ under 2, or under 5 if that zero is sharp. The strongest peak of energy loss can lie far higher."], "structure": {"cell": {"a": 4.103, "c": 12.224}, "sites": [["In", "2a", 0, 0, 0], ["Sn", "2a", 0, 0, 0.2518], ["Se", "2a", 0, 0, 0.4815], ["Se", "2a", 0, 0, 0.7721]], "relaxed_in": "r²SCAN+rVV10", "starting_structure": "a calculated one from the Alexandria database"}, "values": {"unscreened_plasma_energy_of_free_electrons_eV": 3.87, "least_unscreened_plasma_energy_over_polarisations_eV": 2.97, "polarisation_of_plasmon_and_onset": "across c", "lowest_plasmon_eV": 0.87, "interband_onset_eV": 0.9, "width_of_clear_window_above_plasmon_eV": 0.03, "reflectance_percent": {"450 nm": 57, "550 nm": 44, "633 nm": 43, "650 nm": 47}, "permittivity_at_633_nm": {"ε1": 4.4, "ε2": 14}, "dip_in_reflectance": {"wavelength_nm": 600, "reflectance_percent": 38}, "interband_ε2": {"0.5 eV": 0.0, "0.75 eV": 0.21, "1 eV": 8.4, "1.25 eV": 15, "1.5 eV": 15, "2 eV": 12, "3 eV": 19, "5 eV": 6.9}, "colour_CIELAB": {"L*": 72, "a*": 0, "b*": -12, "C*": 12}, "sunlight_absorbed_by_an_opaque_piece_percent": 51, "daylight_through_a_10_nm_film_percent": 29, "width_of_hyperbolic_range_eV": 0.2, "absorption_of_a_small_sphere_in_water_um2_per_um3": {"400 to 700 nm": 10, "700 to 1350 nm": 4.0}, "mean_interband_ε2_from_800_to_2500_nm": 7.9}, "ground_state": {"method": "r²SCAN+rVV10", "program": "dft", "energy_above_hull_meV_per_atom": 86, "magnetic_order": "none"}, "notes_on_the_results": {"notes": ["The free electrons' plasma energy is 3.87 eV (4.2 across c and 3.0 along c). The plasmon is given for light polarised across c, where the crystal conducts best. With the transitions between bands, the lowest plasmon lies at 0.87 eV, where that polarisation's ε₁ rises through zero and ε₂, with the free electrons' part, is 3.4. With such a loss a zero counts only if its width is under a fifth of its energy, and this one's width is 0.09 eV, which depends on the assumed damping. By axis, the lowest plasmons are: 0.87 eV across c and 0.58 eV along c.", "Up to 8 eV, the mean ε₂ of the transitions between bands has local peaks of 22 at 1.8 eV, 29 at 2.8 eV and 4.8 at 7.4 eV. For light polarised across c, the ε₂ of the transitions between bands first reaches 1 at 0.90 eV. It stays under 1 from the plasmon up to 0.90 eV, which is a clear window of 0.03 eV, less than the transitions are smeared by.", "Between 0.5 and 5 eV, a small sphere of it in water absorbs with its most prominent peak at 0.83 eV, where its cross-section for each volume is 17 μm² per μm³ and ε is −3.0 + 3.4i for the polarisation that absorbs most. By 5 eV that cross-section has risen further, to 78. The sphere's plasmon needs ε₁ near −3.5 and a small ε₂.", "From 0.62 eV to 0.82 eV the crystal is hyperbolic: ε₁ is negative for one polarisation and positive for another, and in both larger in size than ε₂. The loss matters least at 0.68 eV, where ε is −17 + 5.6i across c and 9.1 + 2.8i along c. Its lower end is set by the positive ε₁, and just beyond it ε is 2.9 + 3.8i along c. Its upper end is set by the negative ε₁, and just beyond it ε is −3.0 + 3.4i across c."]}, "run_times": {"this_property": ["r²SCAN+rVV10 single point with independent-particle optics (4 atoms, 576 k-points, 60 bands, k·p interpolation between the k-points): 43 s on 4 vCPUs (Intel Xeon)."]}}